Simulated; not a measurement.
{"formula": "Ni3Ge2", "space_group": "Pmma", "property": "surface energy and work function", "of": {"face": "(1 0 0)", "terminations": ["NiGe2, with 2 Ni at 1.23 Å beneath it as cut", "2 Ni, with NiGe2 at 1.24 Å beneath it as cut"]}, "method": {"name": "r²SCAN on a slab", "program": "dft", "known_error": "In our r²SCAN tests, work functions were 0.2 eV too low on average and up to 0.7 (37 faces of 16 crystals), and five elements' mean surface energies within 21% of measurement; compounds' are untested."}, "notes": ["The slab has no spin, so any moment that Ni would take up at the face is left out.", "The surface stress is rough: in our test on one face of a metal, it went from 0.8 to 1.9 N/m with the mesh and the thickness.", "The cut breaks 31.6 Ni–Ge (2.42 to 2.77 Å) and 19.7 Ni–Ni (2.47 to 2.53 Å) bonds per nm², for the two new faces together.", "The slab's two sides differ, so its energy and stress are their means, and any pair of numbers is in the order of the terminations.", "The slab is bare and stoichiometric. A learned potential (PET-OMat) chose its cut and starting positions, from which r²SCAN relaxed it, with its middle held. A reconstruction may have been missed, and no other thickness was tried."], "caution": "The crystal's structure or ground state is in some doubt; see the notes after the results.", "structure": {"cell": {"a": 4.941, "b": 3.787, "c": 6.688}, "sites": [["Ni", "2a", 0, 0, 0], ["Ni", "2d", 0, 0.5, 0.5], ["Ni", "2e", 0.25, 0, 0.3291], ["Ge", "2e", 0.25, 0, 0.6796], ["Ge", "2f", 0.25, 0.5, 0.129]], "relaxed_in": "r²SCAN", "starting_structure": "a calculated one from the Open Quantum Materials Database", "slab": {"atoms": 30, "thickness_A": 14.8, "surface_cell": {"a": 3.79, "b": 6.69, "gamma": 90.0}}}, "values": {"mean_surface_energy_J_per_m2": 1.83, "work_function_eV": [4.43, 4.48], "mean_tensile_surface_stress_averaged_over_directions_N_per_m": 1.4, "outer_atoms_move_out_from_slab_middle_A": [{"Ni": -0.14, "Ge": -0.12}, {"Ni": {"least": -0.18, "greatest": -0.08}}]}, "ground_state": {"method": "r²SCAN", "program": "dft", "energy_above_hull_meV_per_atom": 10, "magnetic_order": "none"}, "notes_on_the_results": {"notes": ["Another cut of this face gives 1.75 J/m².", "The remaining notes are on the crystal's structure and ground state.", "The crystal lies 10 meV per atom above another structure of this formula, one built by analogy with a form of Ni₃Sn₂, in space group Pnma."]}, "run_times": {"this_property": ["The learned potential PET-OMat, first guess at the structure, which DFT may not use (10 atoms): 8 s on 4 vCPUs (AMD EPYC).", "The learned potential PET-OMat, screening and relaxations of candidate slabs, 4 runs (at most 112 atoms): from 45 s (1 face) to 5.4 min (14 faces) on 16 vCPUs, summing to 8.1 min.", "r²SCAN relaxation in a fixed cell, 5 runs (cell with vacuum): from 31 s (20 atoms, 80 k-points, 4 steps) to 3.6 min (60 atoms, 30 k-points, 5 steps) on 16 vCPUs (Intel Xeon), summing to 9.9 min.", "r²SCAN single point, 10 runs: from 14 s (10 atoms, 1,785 k-points) to 4.6 min (60 atoms, 60 k-points, cell with vacuum) on 16 vCPUs, summing to 12 min.", "Together these used 8.1 vCPU-hours.", "These runs were for 5 cuts of its faces together."]}}